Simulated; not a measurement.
{"material": "amorphous Al₆₃Hf₃₀Nb₇ oxide", "family": "amorphous high-κ oxides", "design": {"base": "Al", "second": "Nb", "second_percent": 7, "third": "Hf", "third_percent": 30, "fourth": null, "fourth_percent": 0, "nitrogen": 0}, "nominal_atomic_percent": {"Al": 23.16, "Hf": 11.03, "Nb": 2.57, "O": 63.24}, "method": "One cell of this glass, which learned potentials quenched from the melt and DFT then relaxed. One cell's values scatter about the glass's. Springs kept the hot anions from pairing. So fast a quench leaves more disorder than a real glass has, and the composition may really crystallise or unmix. VASP then calculated the cells in r²SCAN+rVV10 at one k-point, without spin. A cell counts as relaxed if no force is over 0.15 eV/Å. A learned potential proposes how the ions follow a strain or a field, and directions in which it slides are pinned. That can leave one cell's modulus a fifth too high. The moduli are Voigt's averages, an upper bound. Neighbours are counted within 1.32 times the cation's usual distance to its three nearest anions, and their means are over the cations. The mean bond length averages each kind of bond's median. The formation energy is from the elements' crystals and molecules, whose runs had their own cutoff and k-meshes, with no correction. The electrons' responses are plain r²SCAN's. The spectrum is of independent electrons on a finer mesh, with the empty bands raised by HSE06's shift. Tauc's line is fitted where α is 30,000 to 200,000 per cm, and no gap is given where it ends well below the cells' lowest transitions. The index is at 633 nm, from ε∞ in a finite field, with that spectrum's dispersion.", "check_against_measurements": {"summary": "Against measurements on dense films and bulk glasses of oxides and oxynitrides, this method's mean error, and its root-mean-square error in a change, were: density 1% low and 5% (45 cases); Young's modulus 18% low and 21% (29 cases); index 1% high and 3% (34 cases); dielectric constant κ 3% low and 37% (76 cases); Tauc gap 13% low and 23% (31 cases, and 1 with no value). Over amorphous materials of all sorts, they were 1% high and 2% for 50 bond lengths, and 1% high and 13% for 53 coordination numbers. No formation energy or thermal conductivity was compared.", "properties": {"density": {"bar": "met", "least_change_taken_as_resolved": "12%"}, "Young's modulus": {"bar": "missed, with an error in a change of 21% (23% among films), against a bar of 11% and 64% for predicting no change", "least_change_taken_as_resolved": "26%"}, "refractive index": {"bar": "missed, with an error in a change of 4.1% among films, against a bar of 3.5% and 19% for predicting no change", "least_change_taken_as_resolved": "7%"}, "dielectric constant κ": {"bar": "missed, with an error in a change of 37% (45% among films), against a bar of 15% and 90% for predicting no change", "least_change_taken_as_resolved": "57%"}, "Tauc gap": {"bar": "missed, with an error in a change of 23%, against a bar of 9% and 39% for predicting no change", "least_change_taken_as_resolved": "26%"}, "mean bond length": {"bar": "missed, with an error in a change of 2.7% among films, against a bar of 2% and 22% for predicting no change", "least_change_taken_as_resolved": "4%"}, "mean coordination number": {"bar": "missed, with an error in a change of 13% (15% among films), against a bar of 10% and 69% for predicting no change", "least_change_taken_as_resolved": "17%"}}}, "atoms_in_the_cell": {"Al": 24, "Hf": 11, "Nb": 2, "O": 63}, "density_g_per_cm3": 5.62, "youngs_modulus_gpa": 144.451, "mean_coordination": 5.324, "mean_bond_length_angstrom": 1.94, "formation_energy_ev_per_atom": -3.353, "static_dielectric_constant": 12.771, "refractive_index": 1.872, "tauc_gap_ev": 4.963, "bulk_modulus_gpa": 128.413, "shear_modulus_gpa": 55.028, "electronic_dielectric_constant": 3.421, "hse06_gap_between_levels_at_gamma_ev": 4.936, "failures": [], "structure_from_the_learned_potential": {"cubic_cell_side_angstrom": 10.414, "positions_angstrom": {"Al": [[1.339, 2.095, 4.371], [4.002, 7.836, 2.964], [7.668, 7.32, 0.484], [10.396, 10.286, 7.149], [0.854, 4.867, 0.975], [4.612, 6.751, 7.125], [9.107, 1.851, 9.251], [5.241, 0.01, 2.333], [9.059, 9.705, 4.299], [9.746, 5.531, 6.169], [8.296, 3.983, 0.672], [5.049, 8.635, 9.734], [4.137, 1.602, 4.058], [3.292, 2.881, 1.791], [9.084, 2.199, 6.01], [0.133, 6.973, 3.492], [0.578, 1.959, 0.977], [1.21, 2.46, 7.957], [9.195, 2.083, 3.127], [6.329, 0.976, 7.491], [1.494, 5.79, 8.487], [8.903, 5.348, 9.029], [8.275, 10.302, 1.366], [2.828, 0.651, 6.416]], "Hf": [[7.617, 7.77, 7.512], [1.739, 9.89, 2.773], [5.374, 5.559, 1.004], [2.023, 7.813, 5.823], [5.615, 9.268, 5.479], [3.918, 3.738, 8.587], [6.791, 4.044, 6.92], [10.059, 8.871, 9.78], [2.775, 0.226, 9.731], [2.163, 7.316, 0.569], [5.882, 1.778, 10.33]], "Nb": [[6.097, 3.81, 3.501], [7.198, 6.802, 4.334]], "O": [[8.889, 4.0, 6.328], [4.638, 0.473, 6.521], [4.501, 4.178, 2.225], [2.775, 1.478, 8.147], [5.973, 7.773, 0.575], [2.463, 7.986, 3.812], [5.513, 7.913, 3.753], [10.264, 5.592, 7.859], [3.797, 6.719, 1.659], [3.913, 2.548, 10.346], [8.601, 6.854, 5.968], [6.74, 4.912, 5.067], [8.591, 0.39, 2.998], [1.631, 1.999, 6.137], [7.39, 1.091, 9.079], [0.966, 10.164, 8.896], [0.478, 2.406, 9.645], [2.767, 2.735, 3.587], [3.962, 8.156, 6.027], [0.897, 7.413, 9.357], [9.327, 9.068, 7.841], [0.572, 1.158, 2.901], [5.541, 7.678, 8.368], [6.817, 9.68, 7.062], [9.414, 2.836, 1.546], [8.379, 3.521, 9.305], [1.03, 8.887, 1.138], [2.752, 0.434, 4.487], [7.603, 8.782, 4.577], [8.66, 8.627, 1.063], [3.287, 8.593, 9.865], [5.107, 2.916, 4.777], [6.564, 0.219, 1.208], [9.925, 1.66, 7.589], [4.889, 0.021, 9.596], [2.087, 0.859, 1.059], [5.58, 2.596, 8.231], [4.622, 5.155, 9.702], [9.455, 0.566, 0.215], [6.173, 7.21, 6.08], [7.412, 5.6, 0.565], [6.382, 5.713, 2.887], [8.819, 6.578, 3.389], [1.581, 9.642, 6.507], [1.599, 3.39, 1.449], [6.654, 3.276, 1.047], [2.029, 5.444, 10.181], [0.952, 6.267, 2.084], [4.866, 4.94, 7.117], [0.637, 6.321, 5.147], [7.464, 5.594, 7.975], [2.66, 6.614, 7.37], [9.736, 5.083, 0.211], [10.061, 2.698, 4.541], [7.345, 2.042, 6.456], [3.793, 9.412, 2.142], [9.521, 0.332, 5.614], [0.107, 8.791, 3.785], [7.613, 2.823, 3.506], [2.008, 4.057, 7.984], [5.443, 0.246, 4.041], [4.561, 1.626, 2.22], [8.544, 7.301, 9.355]]}}, "structure_relaxed_by_dft": {"cubic_cell_side_angstrom": 10.398, "positions_angstrom": {"Al": [[1.337, 2.087, 4.369], [4.006, 7.833, 2.944], [7.656, 7.314, 0.484], [10.392, 10.277, 7.144], [0.856, 4.871, 0.982], [4.596, 6.731, 7.106], [9.1, 1.855, 9.249], [5.256, 0.019, 2.326], [9.038, 9.678, 4.31], [9.73, 5.509, 6.168], [8.285, 3.989, 0.697], [5.038, 8.63, 9.71], [4.14, 1.599, 4.068], [3.279, 2.868, 1.787], [9.066, 2.19, 6.0], [0.121, 6.967, 3.487], [0.577, 1.957, 0.989], [1.2, 2.456, 7.944], [9.187, 2.067, 3.138], [6.326, 0.964, 7.5], [1.476, 5.786, 8.471], [8.852, 5.345, 9.039], [8.275, 10.287, 1.369], [2.825, 0.637, 6.404]], "Hf": [[7.605, 7.741, 7.491], [1.748, 9.883, 2.776], [5.357, 5.562, 0.984], [2.021, 7.792, 5.801], [5.619, 9.248, 5.476], [3.899, 3.711, 8.536], [6.771, 4.024, 6.878], [10.044, 8.867, 9.759], [2.786, 0.262, 9.727], [2.15, 7.322, 0.56], [5.884, 1.802, 10.318]], "Nb": [[6.081, 3.762, 3.435], [7.173, 6.762, 4.319]], "O": [[8.863, 3.982, 6.325], [4.629, 0.473, 6.51], [4.462, 4.188, 2.195], [2.792, 1.498, 8.128], [5.966, 7.781, 0.574], [2.469, 7.987, 3.794], [5.523, 7.877, 3.73], [10.221, 5.591, 7.863], [3.791, 6.729, 1.631], [3.895, 2.51, 10.324], [8.577, 6.815, 5.94], [6.729, 4.895, 5.024], [8.579, 0.374, 3.005], [1.618, 1.979, 6.135], [7.394, 1.089, 9.079], [0.971, 10.17, 8.882], [0.492, 2.401, 9.637], [2.766, 2.715, 3.581], [3.955, 8.136, 5.997], [0.896, 7.411, 9.332], [9.317, 9.053, 7.819], [0.564, 1.162, 2.898], [5.519, 7.657, 8.355], [6.794, 9.653, 7.085], [9.394, 2.829, 1.557], [8.35, 3.509, 9.321], [1.026, 8.894, 1.134], [2.746, 0.429, 4.481], [7.586, 8.769, 4.619], [8.654, 8.617, 1.059], [3.278, 8.612, 9.848], [5.101, 2.924, 4.77], [6.574, 0.242, 1.204], [9.903, 1.662, 7.585], [4.903, 0.039, 9.587], [2.107, 0.877, 1.088], [5.577, 2.579, 8.225], [4.609, 5.103, 9.678], [9.459, 0.573, 0.231], [6.154, 7.185, 6.069], [7.39, 5.592, 0.5], [6.39, 5.662, 2.844], [8.79, 6.597, 3.35], [1.584, 9.616, 6.496], [1.594, 3.393, 1.451], [6.642, 3.291, 1.115], [2.019, 5.444, 10.161], [0.954, 6.277, 2.083], [4.842, 4.917, 7.084], [0.628, 6.299, 5.131], [7.435, 5.575, 7.952], [2.656, 6.603, 7.361], [9.72, 5.083, 0.226], [10.056, 2.706, 4.542], [7.33, 2.019, 6.446], [3.801, 9.417, 2.138], [9.52, 0.34, 5.604], [0.107, 8.775, 3.796], [7.611, 2.785, 3.545], [1.984, 4.057, 7.957], [5.433, 0.234, 4.036], [4.596, 1.65, 2.228], [8.527, 7.3, 9.338]]}}, "run_times": ["melt and quench on the learned potential PET-MAD-S 1.6 (with VASP's single points, to correct its pressure), 6 runs (100 to 103 atoms): 3,138 to 7,266 s each on 4 vCPUs (AMD EPYC, Intel Xeon).", "r²SCAN+rVV10 relaxation in VASP, 6 runs (100 to 103 atoms): 379 to 894 s each on 16 vCPUs (AMD EPYC, Intel Xeon).", "r²SCAN response to a field in VASP, 4 runs (100 to 101 atoms): 979 to 3,984 s each on 16 vCPUs (AMD EPYC, Intel Xeon).", "r²SCAN+rVV10 force constants in VASP, 4 runs (100 to 101 atoms): 375 to 649 s each on 16 vCPUs (AMD EPYC, Intel Xeon).", "r²SCAN+rVV10 elastic constants in VASP, 6 runs (100 to 103 atoms): 726 to 1,683 s each on 16 vCPUs (AMD EPYC, Intel Xeon).", "HSE06 levels in VASP, 4 runs (100 to 101 atoms): 187 to 430 s each on 16 vCPUs (AMD EPYC, Intel Xeon).", "r²SCAN optical spectrum in VASP, 4 runs (100 to 101 atoms): 491 to 1,063 s each on 16 vCPUs (AMD EPYC)."]}